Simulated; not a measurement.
{"title": "HCl splitting its H–Cl bond, from starts over Pt and O, on Pt(111), with a quarter layer of O in fcc hollows (2×2)", "sort": "an etchant's dissociation", "process": "chemical etching, by neutral molecules or atoms in a vacuum, with no ions, light or solvent", "equation": "the surface + HCl(g) → Cl (on 1 Pt) + H (on 1 O)", "notation": "A star marks an atom that is bound to the rest of the solid, a dot a dangling bond, and (g) one molecule or atom in the gas.", "surface": "Pt(111), with a quarter layer of O in fcc hollows (2×2).", "molecules": ["HCl, hydrogen chloride"], "series": [{"series": "A molecule parts over two of the surface's atoms (the proton's relay: none; the surface: Pt(111), with a quarter layer of O in fcc hollows (2×2); the atoms to which its halves are drawn: Pt and O)", "what_changes": "the etchant", "here": "HCl"}, {"series": "A molecule parts over two of the surface's atoms (the etchant: HCl; the proton's relay: none; the atoms to which its halves are drawn: a cation and O)", "what_changes": "the surface and its site", "here": "Pt(111), with a quarter layer of O in fcc hollows (2×2); Pt and O"}], "method": {"slab": "The slab was cut from the bulk crystal, with 4 atomic layers. The lowest 2 are held at the bulk's places. For this record DFT relaxed all but the 32 held atoms of the slab's 68 (Pt₆₄O₄), in a periodic cell of 11.10 by 11.10 Å at 120° (1.07 nm²) that is 22.5 Å high.", "dft": "Plane-wave PAW DFT, with a cutoff of 570 eV (around which the plane waves fade out), a 3×3 mesh of k-points centred on Γ, Gaussian smearing of 0.2 eV and a dipole correction. Each gas is one molecule in a box, at the same cutoff. Structures were converged on r²SCAN+rVV10's own forces, to 0.03 eV/Å unless a doubt says otherwise, by our optimiser, in which a learned potential only chooses the next point. Each energy is then a single point with a search for lower electronic states, magnetic ones included. The values in rev-vdW-DF2 and RPBE are such single points on r²SCAN+rVV10's structures, and not those methods' own minima or saddles. RPBE has no dispersion term, so can put a state that dispersion binds, as it does a large adsorbed molecule, far too high.", "search": "Paths were searched with the potential PET-MAD (PET-MAD-S 1.6, learned from r²SCAN without spin), with D3(BJ) added. From 4 choices of reacting atoms it relaxed 80 poses with the bonds half made, tried to climb from 6 of them to saddles, and drove the bonds from 10 other starts, and found 10 paths, repeats included. The choices were of these sorts: over two bonded atoms; over two atoms that aren't bonded. 4 of the lowest paths were then tried in DFT. The record gives one that runs downhill from the gas if there is one, and otherwise the lowest, preferring those without side reactions. Each saddle has a negative curvature in DFT, and was followed down on both sides. A lower path, or another reaction altogether, may exist. Any barrier between the gas and the path's start wasn't searched for in DFT. Beside those counts, a second search from 23 new starts, with another learned potential, offered DFT one further path.", "zero_point_terms": "They are harmonic, from the vibrations of 6 atoms at and around the reacting bonds, with all the others held.", "warnings": "The optimiser's points go through the program's interface for dynamics, which can warn of a trajectory's energy whenever the search jumps to an unrelated structure. A real change of electronic state at a given structure shows against its single point, and is then listed as a doubt."}, "known_errors": ["This sort of step hasn't been checked against measurements. Where 17 saddles from the same search were set against experiments, mostly for small molecules on silicon and metals, r²SCAN+rVV10's energy from the gas was off by 0.38 eV on average (70% of their mean size), and too low in 16. In a related check of 14 measured bonds of H, O, Cl and I atoms to metals, r²SCAN+rVV10 overbound by a mean 12% (28% in the four with a halogen), where RPBE erred by 5%.", "In a random 44 steps with a whole barrier, a harder search from another seed moved that by a mean 0.04 eV (3%), and lowered no highest saddle by over 0.05 eV, but in two it found only a barrier 0.3 or 0.5 eV (5 or 48%) higher. Of eight with a partial or stray path, it lowered one by 1.05 eV (75% of those barriers' mean). Of 11 with no barrier, it gave a saddle in one. ", "Energies are electronic ones, extrapolated to no smearing, with no zero-point, thermal or entropy terms and no spin–orbit coupling. They hold for this slab and coverage, and the slab's size wasn't varied for this case."], "doubts": ["Some of these results are doubtful; see the notes after them."], "reacting_bonds": {"mechanism_searched": "The molecule's Cl is drawn towards Pt, but may end elsewhere. Its H is drawn towards O, but may end elsewhere.", "site_and_mechanism": "over two bonded atoms", "bonds_to_break": ["Cl69–H70"], "pairs_that_the_search_drew_together": ["Pt49–Cl69", "O65–H70"]}, "outcome": "One saddle was found on the path.", "values": [{"quantity": "barrier", "definition": "The energy of the saddle less that of the path's start.", "eV": {"r²SCAN+rVV10": 0.08, "rev-vdW-DF2": 0.08, "RPBE": 0.16}, "agreement": "The slab's 2 methods with dispersion span 0.00 eV.", "zero_point_term_to_add_eV": {"r²SCAN+rVV10": -0.05}}, {"quantity": "saddle's energy from the gas", "definition": "The energy of the saddle less that of the reactants apart. It's negative where the saddle lies below the gas's level.", "eV": {"r²SCAN+rVV10": -0.38, "rev-vdW-DF2": -0.27, "RPBE": 0.34}, "agreement": "The slab's 2 methods with dispersion agree on the sign, and span 0.11 eV, or 29% of r²SCAN+rVV10's value. RPBE, without dispersion, has the opposite sign to r²SCAN+rVV10.", "zero_point_term_to_add_eV": {"r²SCAN+rVV10": -0.01}}, {"quantity": "reverse barrier", "definition": "The energy of the saddle less that of the path's end.", "eV": {"r²SCAN+rVV10": 0.64, "rev-vdW-DF2": 0.61, "RPBE": 0.66}, "agreement": "The slab's 2 methods with dispersion span 0.03 eV, or 5% of r²SCAN+rVV10's value.", "zero_point_term_to_add_eV": {"r²SCAN+rVV10": -0.15}}, {"quantity": "largest rise", "definition": "Each method's own largest rise from one state to a later one, between the reactants and the products, among the states that it calculated. In r²SCAN+rVV10 it's from the path's start to the saddle.", "eV": {"r²SCAN+rVV10": 0.08, "rev-vdW-DF2": 0.08, "RPBE": 0.34}, "agreement": "The slab's 2 methods with dispersion span 0.00 eV.", "zero_point_term_to_add_eV": {"r²SCAN+rVV10": -0.05}}, {"quantity": "adsorption energy", "definition": "The energy of the path's start less that of the reactants apart. It's negative where the gas binds, before it reacts. Only places near the reacting sites were searched.", "eV": {"r²SCAN+rVV10": -0.46, "rev-vdW-DF2": -0.35, "RPBE": 0.18}, "agreement": "The slab's 2 methods with dispersion agree on the sign, and span 0.11 eV, or 24% of r²SCAN+rVV10's value. RPBE, without dispersion, has the opposite sign to r²SCAN+rVV10.", "zero_point_term_to_add_eV": {"r²SCAN+rVV10": 0.05}}, {"quantity": "reaction energy", "definition": "The energy of the path's end less that of the reactants apart. It's negative where the step releases energy. The product is the minimum in which this path ends, and may not be the lowest.", "eV": {"r²SCAN+rVV10": -1.01, "rev-vdW-DF2": -0.87, "RPBE": -0.32}, "agreement": "The slab's 2 methods with dispersion agree on the sign, and span 0.14 eV, or 14% of r²SCAN+rVV10's value. RPBE, without dispersion, has the same sign as r²SCAN+rVV10.", "zero_point_term_to_add_eV": {"r²SCAN+rVV10": 0.14}}], "rate_constants": {"about": "log₁₀ of rates in s⁻¹ over one saddle at one site, by harmonic transition-state theory. Each takes its method's energies, and r²SCAN+rVV10's quantum vibrations of the atoms that the zero-point terms cover, with those under 50 cm⁻¹ raised to that. The spread is that of the methods with dispersion. It isn't the whole error, since tunnelling, other paths, anharmonic motion and the other atoms' entropy are left out. None is given where a barrier is too low for the theory, or from a molecule that the method binds by under 3kT. They haven't been checked against measurements, and aren't rates of growth or etching.", "tables": [{"of": "From the gas over the saddle. It's for a free site and an ideal gas at 1 Torr, and holds while adsorbed molecules mostly desorb again. None is given where they would mostly fill the site.", "rates": [{"celsius": 600, "log10_per_second": {"r²SCAN+rVV10": null, "rev-vdW-DF2": 4.3, "RPBE": 0.8}}]}, {"of": "Backwards from the path's end over the saddle.", "rates": [{"celsius": 25, "log10_per_second": {"r²SCAN+rVV10": 4.4, "rev-vdW-DF2": 4.9, "RPBE": 4.0}, "spread_in_decades": 0.5}, {"celsius": 250, "log10_per_second": {"r²SCAN+rVV10": 8.0, "rev-vdW-DF2": 8.3, "RPBE": 7.8}, "spread_in_decades": 0.3}, {"celsius": 600, "log10_per_second": {"r²SCAN+rVV10": 10.0, "rev-vdW-DF2": 10.2, "RPBE": 9.9}, "spread_in_decades": 0.2}]}]}, "notes": ["In the potential, 10 of the 10 paths that were found reached the product with no saddle."], "states": {"about": "All of these are r²SCAN+rVV10's, unless a key names another method. An atom's number is its place in the cell, and a bonded neighbour is any atom within about 1.3 times the sum of the covalent radii, which at a saddle can be a mere contact. Energies count from the surface before the step, with any arriving gas far away. An imaginary wavenumber is from DFT's curvature along a direction that the optimiser's model gave, so its size is a lower limit. Stiff vibrations are the harmonic ones above 1300 cm⁻¹, of the atoms around the reacting bonds alone. Where a molecule has no bound empty level, its LUMO is a state of its box. A d band's centre is taken from 10 eV below the Fermi level to 5 eV above. The dipole is the whole cell's, and is positive where its positive end is on top.", "in_order": [{"state": "the surface before the step", "is": "a minimum", "bonded_neighbours_Å": {"Pt49": "O65 2.01, 9 Pt at 2.67 to 2.88", "O65": "Pt52 2.01, Pt49 2.01, Pt53 2.01"}, "bader_charges_e": {"Pt49": 0.25, "O65": -0.74}, "work_function_eV": 5.89, "d_band_centres_from_the_fermi_level_eV": {"Pt49": -2.9}, "dipole_e_Å": -0.05}, {"state": "the arriving gas", "is": "a molecule of HCl", "lengths_Å": {"Cl69–H70": 1.28}, "stiff_vibrations_per_cm": [2973], "bonded_neighbours_Å": {"Cl69": "H70 1.28", "H70": "Cl69 1.28"}, "bader_charges_e": {"Cl69": -0.29, "H70": 0.29}, "homo_lumo_gap_eV": {"r²SCAN+rVV10": 7.77}}, {"state": "the path's start", "is": "a minimum", "energy_eV": -0.46, "lengths_Å": {"Cl69–H70": 1.3, "Pt49–Cl69": 3.67, "O65–H70": 2.05}, "stiff_vibrations_per_cm": [2699], "bonded_neighbours_Å": {"Pt49": "O65 2.03, 9 Pt at 2.67 to 2.90", "O65": "Pt53 2.03, Pt49 2.03, Pt52 2.04", "Cl69": "H70 1.30, Pt54 2.71", "H70": "Cl69 1.30"}, "bader_charges_e": {"Pt49": 0.22, "O65": -0.8, "Cl69": -0.26, "H70": 0.36, "sum over the atoms from the gas": 0.1}, "work_function_eV": 5.59, "dipole_e_Å": 0.13, "other_bonds_since_the_reactants": "Pt54–Cl69 formed"}, {"state": "the saddle", "is": "a saddle", "energy_eV": -0.38, "lengths_Å": {"Cl69–H70": 1.42, "Pt49–Cl69": 3.44, "O65–H70": 1.44}, "imaginary_wavenumber_per_cm": 481, "bonded_neighbours_Å": {"Pt49": "O65 2.06, 9 Pt at 2.67 to 2.91", "O65": "Pt53 2.06, Pt49 2.06, Pt52 2.15", "Cl69": "H70 1.42, Pt54 2.54", "H70": "Cl69 1.42"}, "bader_charges_e": {"Pt49": 0.21, "O65": -0.86, "Cl69": -0.36, "H70": 0.47, "sum over the atoms from the gas": 0.11}, "work_function_eV": 5.76, "dipole_e_Å": 0.03, "other_bonds_since_the_reactants": "Pt54–Cl69 formed"}, {"state": "the path's end", "is": "a minimum", "energy_eV": -1.01, "lengths_Å": {"Cl69–H70": 2.05, "Pt49–Cl69": 3.71, "O65–H70": 0.99}, "stiff_vibrations_per_cm": [3223], "bonded_neighbours_Å": {"Pt49": "O65 2.10, 9 Pt at 2.71 to 2.90", "O65": "H70 0.99, Pt49 2.10, Pt53 2.10", "Cl69": "Pt54 2.33", "H70": "O65 0.99"}, "bader_charges_e": {"Pt49": 0.22, "O65": -0.96, "Cl69": -0.42, "H70": 0.61, "sum over the atoms from the gas": 0.18}, "work_function_eV": 6.04, "dipole_e_Å": -0.13, "other_bonds_since_the_reactants": "Pt54–Cl69 formed, and Pt52–O65 parted"}]}, "structures": {"about": "Positions in Å of the reacting groups and the atoms that hold them, with the vacuum along +z. The minima and saddles are r²SCAN+rVV10's. The slab is periodic in its plane, so two bonded atoms may be printed a cell apart.", "the path's start": "Pt49 -0.07 6.43 12.83; Pt52 1.38 3.95 12.87; Pt53 2.84 6.43 12.82; Pt54 1.38 8.81 12.78; O65 1.39 5.65 14.01; Cl69 1.39 8.51 15.48; H70 1.39 7.22 15.32", "the saddle": "Pt49 -0.07 6.43 12.78; Pt52 1.39 3.96 12.86; Pt53 2.84 6.43 12.78; Pt54 1.39 8.81 12.81; O65 1.39 5.74 14.06; Cl69 1.39 8.26 15.30; H70 1.39 6.89 14.93", "the path's end": "Pt49 0.00 6.45 12.88; Pt52 1.39 4.01 12.69; Pt53 2.78 6.45 12.88; Pt54 1.39 8.91 12.81; O65 1.39 6.15 14.41; Cl69 1.39 9.04 15.15; H70 1.39 7.00 14.93"}, "notes_on_the_results": {"doubts": ["The program warned of the electronic state or energy of the path's start (unconfirmed nonmagnetic state).", "The program warned of the electronic state or energy of the saddle (unconfirmed nonmagnetic state).", "The program warned of the electronic state or energy of the path's end (unconfirmed nonmagnetic state)."]}, "run_times": ["search for the step's paths with the learned potential PET-MAD and D3(BJ) (70 atoms): 446 s on 16 vCPUs (AMD EPYC).", "starts for a second search with the learned potential PET-MAD and D3(BJ) (70 atoms): 135 s on 8 vCPUs (Intel Xeon).", "searches for saddles and their ends with a learned potential, and not DFT (70 atoms): 8 s on one shared H100.", "single points on a second search's paths with the learned potential PET-MAD and D3(BJ) (70 atoms): 42 s on 4 vCPUs (AMD EPYC).", "r²SCAN+rVV10 relaxation, with the learned potential PET-MAD choosing the steps, 2 runs (68 to 70 atoms): 214 to 215 s each on 16 vCPUs (AMD EPYC, Intel Xeon 6975P-C).", "r²SCAN+rVV10 single point, with a search for lower electronic states, 5 runs (68 to 70 atoms): 1,569 to 5,205 s each on 16 vCPUs (AMD EPYC, Intel Xeon).", "r²SCAN+rVV10 relaxation of a molecule in the DFT code, with the learned potential PET-MAD choosing the steps (2 atoms): 14 s on 8 vCPUs (AMD EPYC).", "r²SCAN+rVV10 single point of a molecule in the DFT code, with a search for lower electronic states (2 atoms): 14 s on 8 vCPUs (AMD EPYC).", "r²SCAN+rVV10 search for saddles and their ends in the DFT code, with the learned potential PET-MAD choosing the steps (70 atoms): 10,924 s on 16 vCPUs (Intel Xeon).", "rev-vdW-DF2 single point of a molecule in the DFT code, with a search for lower electronic states (2 atoms): 11 s on 8 vCPUs (AMD EPYC).", "RPBE single point of a molecule in the DFT code, with a search for lower electronic states (2 atoms): 6 s on 8 vCPUs (AMD EPYC).", "rev-vdW-DF2 single point, with a search for lower electronic states (68 atoms): 792 s on 16 vCPUs (Intel Xeon).", "RPBE single point, with a search for lower electronic states (68 atoms): 282 s on 16 vCPUs (AMD EPYC).", "rev-vdW-DF2 single points on 3 structures in the DFT code, with a search for lower electronic states (70 atoms): 1,465 s on 16 vCPUs (AMD EPYC).", "RPBE single points on 3 structures in the DFT code, with a search for lower electronic states (70 atoms): 1,371 s on 16 vCPUs (AMD EPYC).", "r²SCAN+rVV10 force constants by finite differences in the DFT code, 4 runs (68 to 70 atoms): 783 to 2,912 s each on 16 vCPUs (AMD EPYC, AMD EPYC 9755, Intel Xeon).", "r²SCAN+rVV10 force constants by finite differences in the DFT code (2 atoms): 23 s on 8 vCPUs (AMD EPYC)."]}